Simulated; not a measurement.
{"formula": "BaSeS2", "space_group": "P-42_1m", "property": "infrared spectrum", "method": {"name": "r²SCAN+rVV10, from the harmonic vibrations at Γ and the Born charges, with the response to a field in r²SCAN", "program": "dft", "known_error": "In our tests of r²SCAN on 200 measured infrared and Raman lines of 41 crystals, half of the frequencies were within 1.6% and nine in ten within 7%, soft ones worst, but no intensity was compared with a measurement."}, "notes": ["By symmetry, the optical modes are 3A1 + 2B1, seen in Raman spectra alone; 3B2 + 6E, seen in both Raman and infrared spectra; and A2, seen in neither.", "Only a few kinds of bond are examined in naming a mode's motion, so it may also stretch others.", "The lines are at their harmonic, transverse frequencies. Stability away from Γ wasn't calculated. Intensities are areas, averaged over directions and for a mole of the formula as it's written. A relative one has the largest as 100, and is null where symmetry forbids the line. Brackets give the direction of the field that is absorbed. Only the main shares of the kinetic energy are given.", "The remaining notes are on the crystal's structure and ground state.", "The gap in r²SCAN+rVV10 is typically 20 to 30% too narrow, by our tests."], "caution": "Some of these results are doubtful; see the notes after them.", "structure": {"cell": {"a": 7.051, "c": 4.088}, "sites": [["Ba", "2a", 0, 0, 0], ["Se", "2c", 0, 0.5, 0.1783], ["S", "4e", 0.1855, 0.6855, 0.4838]], "relaxed_in": "r²SCAN+rVV10", "starting_structure": "a calculated one from the Open Quantum Materials Database"}, "values": {"infrared_active_lines": 9, "strongest_line_cm-1": 191, "its_intensity_km_per_mol": 177, "total_intensity_km_per_mol": 763, "highest_polar_longitudinal_frequency_cm-1": 377, "lines": [{"frequency_cm-1": 73, "symmetry": "B1", "relative_intensity": null, "raman_active": true, "kinetic_energy": "Ba 99%"}, {"frequency_cm-1": 74, "symmetry": "E (⊥ c)", "relative_intensity": 2, "raman_active": true, "kinetic_energy": "Ba 66%, Se 25%"}, {"frequency_cm-1": 80, "symmetry": "A1", "relative_intensity": null, "raman_active": true, "kinetic_energy": "Se 68%, S 32%", "motion": "shifts SeS₂ groups"}, {"frequency_cm-1": 95, "symmetry": "E (⊥ c)", "relative_intensity": 67, "raman_active": true, "kinetic_energy": "Ba 59%, Se 26%"}, {"frequency_cm-1": 97, "symmetry": "B2 (∥ c)", "relative_intensity": 32, "raman_active": true, "kinetic_energy": "Ba 48%, Se 41%"}, {"frequency_cm-1": 122, "symmetry": "E (⊥ c)", "relative_intensity": 37, "raman_active": true, "kinetic_energy": "Se 72%, Ba 22%", "motion": "shifts SeS₂ groups"}, {"frequency_cm-1": 159, "symmetry": "E (⊥ c)", "relative_intensity": 8, "raman_active": true, "kinetic_energy": "S 92%", "motion": "turns SeS₂ groups"}, {"frequency_cm-1": 181, "symmetry": "B1", "relative_intensity": null, "raman_active": true, "kinetic_energy": "S 99%", "motion": "turns SeS₂ groups"}, {"frequency_cm-1": 189, "symmetry": "A1", "relative_intensity": null, "raman_active": true, "kinetic_energy": "S 87%", "motion": "bends SeS₂ groups"}, {"frequency_cm-1": 191, "symmetry": "E (⊥ c)", "relative_intensity": 100, "raman_active": true, "kinetic_energy": "S 86%", "motion": "turns SeS₂ groups"}, {"frequency_cm-1": 193, "symmetry": "B2 (∥ c)", "relative_intensity": 91, "raman_active": true, "kinetic_energy": "S 82%", "motion": "bends SeS₂ groups"}, {"frequency_cm-1": 211, "symmetry": "A2", "relative_intensity": null, "raman_active": false, "kinetic_energy": "S 100%", "motion": "turns SeS₂ groups"}, {"frequency_cm-1": 356, "symmetry": "E (⊥ c)", "relative_intensity": 43, "raman_active": true, "kinetic_energy": "S 69%, Se 31%", "motion": "stretches Se–S antisymmetrically"}, {"frequency_cm-1": 363, "symmetry": "A1", "relative_intensity": null, "raman_active": true, "kinetic_energy": "S 81%, Se 19%", "motion": "stretches Se–S symmetrically"}, {"frequency_cm-1": 365, "symmetry": "B2 (∥ c)", "relative_intensity": 53, "raman_active": true, "kinetic_energy": "S 84%, Se 16%", "motion": "stretches Se–S symmetrically"}]}, "ground_state": {"method": "r²SCAN+rVV10", "program": "dft", "energy_above_hull_meV_per_atom": 0, "magnetic_order": "none"}, "notes_on_the_results": {"notes": ["The second strongest line, at 193 cm⁻¹, is 91% as strong as the strongest, so a small error could make them change places.", "The Born charges, as means over directions and each element's atoms, are 2.99 for Ba, 0.34 for Se and −1.67 for S. A line's dipole needn't follow from the mean Born charges, since their principal values run from −1.20 to 1.12 for Se and from −2.01 to −1.37 for S."]}, "run_times": {"this_property": ["r²SCAN+rVV10 finite-difference Γ-point phonons with their ground state (8 atoms, 72 k-points): 24 s on 16 vCPUs (AMD EPYC).", "r²SCAN DFPT permittivity and Born charges with their ground state (8 atoms, 72 k-points, further k-points of its own for the field's response): 41 s on 4 vCPUs (AMD EPYC).", "Together these used 9.1 vCPU-minutes."]}}